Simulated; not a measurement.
{"formula": "In3Te", "space_group": "Imma", "property": "dilute substitutional solute", "of": {"solute": "Cu"}, "method": {"name": "r²SCAN+rVV10 supercell, relaxed in a fixed cell and corrected for its strain", "program": "dft", "known_error": "In pure non-magnetic metals, plain r²SCAN missed 22 measured heats of solution by 0.13 eV on average and up to 0.5, 32 changes of volume by 0.6 Å³ and up to 3.8, with transition metals' the worst, and 18 bindings with a vacancy by 0.07 eV and up to 0.2, and all three heats at saturation were 0.3 to 0.7 eV too high; no compound was checked."}, "notes": ["One atom of Cu took the place of one of In or Te in a supercell of 48 atoms that repeats every 11.4 Å, and the atoms were relaxed in the fixed cell. Each of three unlike sites was calculated.", "An element's sites are numbered in the order in which the structure lists them.", "The values leave out spin–orbit coupling."], "caution": "The crystal's structure or ground state is in some doubt; see the notes after the results.", "structure": {"cell": {"a": 8.324, "b": 8.37, "c": 6.52}, "sites": [["In", "4e", 0, 0.25, 0.0958], ["In", "8g", 0.25, 0.0135, 0.25], ["Te", "4e", 0, 0.25, 0.6383]], "relaxed_in": "r²SCAN+rVV10", "starting_structure": "a calculated one from the Alexandria database"}, "values": {"heat_of_solution_from_its_element_eV": null, "heat_of_solution_at_saturation_eV": null, "change_of_volume_Å3_per_solute_atom": null}, "ground_state": {"method": "r²SCAN+rVV10", "program": "dft", "energy_above_hull_meV_per_atom": 54, "magnetic_order": "none"}, "notes_on_the_results": {"notes": ["With the Cu on In1, a check fails. Of the 29 atoms over 5.2 Å away, it moves 1 by more than the 0.5 Å that is allowed. The largest such move is In's 1.02 Å, so the supercell may be too small for it, or the crystal unstable. So the numbers below are only as calculated, and none counts as a value.", "Its heat of solution on In1 is 0.26 eV, counted from fcc Cu (space group Fm-3m). By these energies the host lies above a mixture of other phases, and so can't grow in equilibrium. The conditions that those would set stand in for its growth, with a chemical potential, counted from the element at 0 K, of 0.00 eV for In. The heat would be 0.43 eV on In2 and 0.52 eV on Te. At saturation the heat on In1 is 0.48 eV, with chemical potentials, counted from the elements at 0 K, of −0.23 eV for Cu and 0.00 eV for In, in equilibrium with elemental In and solid CuIn₂ (structure by analogy). That heat depends on how stable solid CuIn₂ really is, for which only a predicted structure was used. The higher the heat at saturation, the less dissolves. The host lies 54 meV per atom above its competing phases of other formulas, and is taken as level with them for the chemical potentials, which is a convention: setting them by the host and some of those phases could move a heat by many times that much.", "With the Cu on In1, relaxing moves the nearest atoms: 2 Te by between 0.07 Å inwards and 0.10 Å outwards; 4 In by between 2.04 Å inwards and 0.06 Å outwards. The Cu ends 1.93 Å off the site, and as nearest neighbours has 6 In at 2.64 to 2.80 Å and 1 Te at 2.64 Å. By the cell's stress and the host's bulk modulus, each atom of Cu would shrink the crystal by 13.1 Å³, or 46% of a mean atom's volume. For the fixed cell's strain, 0.01 eV has been taken off its energy there. The Cu has next to no moment.", "On In2 the Cu would change the volume by −16.2 Å³, and has 2 Te at 2.71 Å and 4 In at 2.73 to 2.83 Å. On Te it would change the volume by −16.0 Å³, and has 6 In at 2.65 Å.", "No site between the atoms was calculated. Each cell was relaxed again after the Cu had been pushed 0.3 Å off its place, so that no symmetry could hold it. That lowered the cell's energy by 0.36 eV for the lone Cu on In1, and the results above are for that form. A lower form may still have been missed. Zero-point motion and the entropy of vibrations are left out.", "The remaining notes are on the crystal's structure and ground state.", "The crystal's relaxation moved far from the starting structure.", "The crystal's relaxation began in space group Pnma with 16 atoms in the primitive cell, and ended within 0.03 Å of the higher symmetry of space group Imma."]}, "run_times": {"this_property": ["Choice of a supercell: 3 s on 16 vCPUs (AMD EPYC).", "r²SCAN+rVV10 single point (8 atoms, 750 k-points): 32 s on 4 vCPUs (AMD EPYC).", "r²SCAN+rVV10 single point, 14 runs: from 13 s (8 atoms, 750 k-points) to 12 min (48 atoms, 5×5×5 k-mesh) on 16 vCPUs, summing to 54 min.", "r²SCAN+rVV10 relaxation in a fixed cell, 10 runs (48 atoms, 18 k-points): from 57 s (7 steps) to 4.5 min (11 steps) on 16 vCPUs, summing to 20 min.", "Together these used 20 vCPU-hours.", "Its runs, timed or not, include those on the perfect crystal, but not any shared ones behind its elements' energies and its competing phases."]}}